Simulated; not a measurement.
{"formula": "Cs3NaPu2Cl9", "space_group": "P-3m1", "property": "band gap", "method": {"name": "HSE06, without phonons or spin–orbit coupling", "program": "dft", "known_error": "In our tests HSE06 left no gap in two magnets that are measured to have one of about 1 eV or more."}, "notes": ["The calculation keeps the crystal's symmetry, so it could miss a gap that needs orbitals or charges to order, or atoms to pair.", "The remaining notes are on the crystal's structure and ground state.", "A partly filled 5f shell has several states in r²SCAN, and a calculation can end in one that is up to 0.1 eV per atom above the lowest, with another gap and another ranking of the magnetic orders. In our tests, r²SCAN's volumes for metals with moments on plutonium ran from 6% too small to 10% too large. In our tests, r²SCAN put plutonium's dihalides, Pu₂Cl₅ and Pu₂Br₅ 50 to 150 meV per atom below mixtures of the metal and the trihalide. That is doubtful, since a study of the phase diagram of Pu and PuCl₃ found no lower chloride (Los Alamos report LADC-5728).", "The ground state's moments on plutonium are the spins alone, without the orbital moments that spin–orbit coupling brings. The real moments on plutonium, and their order, may be quite different, and in many such metals they vanish.", "Without a U, r²SCAN+rVV10 can turn an insulating oxide or halide with moments into a metal.", "r²SCAN+rVV10 can give a metal moments that are too large, or that the real one lacks, and can choose the wrong order."], "caution": "The crystal's structure or ground state is in some doubt; see the notes after the results.", "structure": {"cell": {"a": 7.709, "c": 9.48}, "sites": [["Cs", "1a", 0, 0, 0], ["Cs", "2d", "1/3", "2/3", 0.3456], ["Na", "1b", 0, 0, 0.5], ["Pu", "2d", "1/3", "2/3", 0.8221], ["Cl", "3e", 0.5, 0, 0], ["Cl", "6i", 0.1634, 0.8366, 0.6667]], "relaxed_in": "r²SCAN+rVV10", "starting_structure": "a calculated one from the Alexandria database"}, "values": {"band_gap_eV": 0.0}, "ground_state": {"method": "r²SCAN+rVV10", "program": "dft", "energy_above_hull_meV_per_atom": 5, "band_gap_eV": 0.0, "band_gap_with_spin_orbit_eV": 0.0, "magnetic_order": "antiferromagnetic", "kind_of_order_is_decided_in_this_method": false}, "notes_on_the_results": {"notes": ["The bands touch, cross or nearly do, so any gap is under 0.05 eV.", "The band edges aren't followed once the gap has closed, so how far the bands overlap or have crossed is unknown.", "The remaining notes are on the crystal's structure and ground state.", "The magnetic order is undecided, since the lowest states are too close to rank with confidence.", "In its magnetic order, a distortion strains the crystal by up to 0.4% and shifts atoms by up to 0.02 Å, which is averaged out in the structure that is given.", "The ground state's Fermi level lies about 0.2 eV above a gap of about 0.4 eV, with 2 electrons between them for every 30 atoms. DFT can miss strong correlation in the 5f bands of plutonium, so the real states at the Fermi level may be quite different."]}, "run_times": {"this_property": ["HSE06 single point with band energies, 2 runs (30 atoms, 9 k-points, bands at 5 k-points, spin-polarised): 17 min to 4.3 h each on 32 vCPUs (Intel Xeon).", "PBEsol+U single point, 2 runs (30 atoms, 4 k-points, spin-polarised): 51 to 70 s each on 4 vCPUs (Intel Xeon).", "PBEsol+U single point (30 atoms, 4 k-points, spin-polarised): 2.5 min on 16 vCPUs (Intel Xeon).", "PBEsol+U search for the lowest filling of the orbitals (30 atoms, 4 k-points, spin-polarised, light settings): 12 min on 16 vCPUs (Intel Xeon).", "Together these used 151 vCPU-hours."]}}